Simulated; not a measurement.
{"step": "HF* → F* + H*", "face": "PtSi(011)", "about": "Part of a network of reactions for the thermal atomic layer deposition of PtSi on itself. The slab was cut from the crystal at rev-vdW-DF2's lattice (a = 5.657, b = 3.626, c = 5.967 Å), and is 8.2 Å thick, with its lowest 50% of atoms held and Si outermost. In rev-vdW-DF2 it had the lowest surface energy of 37 endings of 9 low-index faces that aren't polar, each in its smallest cell, at chemical potentials midway between those of the film's equilibria with its two neighbouring solids. In rev-vdW-DF2's tests of this slab with Cl, CO and an adatom, a finer k-mesh than the energies' moved an energy of adsorption by up to 0.02 eV (1.4%), and more held layers by 0.11 eV (9.7%), where the percentages are of those energies' mean size.", "method": "Plane-wave PAW DFT in our DFT code. rev-vdW-DF2 made the structures and vibrations, from starts that learned potentials proposed, and r²SCAN+rVV10, optB88-vdW and RPBE are single points on those structures. optB88-vdW is close kin to rev-vdW-DF2, so their agreement shows little, and RPBE has no dispersion, so it binds large fragments too weakly. A star marks what is adsorbed. Each fragment is alone in its cell on a clean face, where a film that grows is crowded and rough. Energies are electronic, with no zero-point energy unless they say so. The slab is Pt48Si48, with its lowest 48 atoms held, in a cell of 1.58 nm² by 25 Å, with a dipole correction. Its k-mesh is 2×2 shifted for structures and 2×2 shifted for energies, which are extrapolated from a Gaussian smearing of 0.2 eV. Each energy had a search for lower electronic states. rev-vdW-DF2's also tested for a magnet, and the other methods have spin only where it found one. Wavenumbers are with the slab held still, so by the reduced mass the stretch of a bond to one of its atoms is too low, by up to about half where that atom is much the lighter. Reactants and products are each at their lowest found, and apart, from runs that aren't among those timed here. Free molecules and solids were relaxed in rev-vdW-DF2 too, in cells and meshes of their own, and each method has one cutoff for them and the slab. Atoms count as bonded within 1.22 times the sum of their covalent radii plus 0.1 Å, and hollows of different stacking aren't told apart.", "search": "The learned potential PET-MAD began 18 scans and 40 guesses with the bonds half made, and refined the lowest, which it also tried at 24 other places. Another learned potential climbed from 32 copies of the lowest tops. DFT tried 3 of the lowest paths, and a lower one may exist. Moves between sites and conformers are taken to be faster than the step. One calculator jumped between all these structures, which is the likely cause of any warning on its trajectory's energy.", "known_errors": ["Against 15 barriers of small molecules on Ru, Rh, Ir and NiAl, derived from measurements (three are those of functionals that match molecular beams, one of them RPBE), the mean absolute error was 0.41 eV (46% of the mean size) in rev-vdW-DF2, 0.50 (55%) in r²SCAN+rVV10, 0.35 (39%) in optB88-vdW and 0.16 (18%) in RPBE. On average rev-vdW-DF2 put the 7 from the gas 0.56 eV (77%) too low, the 5 splittings on the surface 0.29 eV (31%) too low and the 3 recombinations 0.28 eV (22%) too high. In rev-vdW-DF2, 29 differences between them of over 0.2 eV (0.87 on average) were 58% off, and 86% had the right sign. So rev-vdW-DF2 missed our pass mark (0.2 eV and 25%, with differences under 50% off and 85% right in sign). RPBE met it. Trends between faces are barely tested. No measured case had a halogen, a precursor or a large ligand, or was on Mo or a silicide.", "A random 162 steps were searched again on PET-MAD alone, about three times as hard and from another seed. In rev-vdW-DF2 its top was over 0.1 eV lower (about 14% of a typical barrier) in 24, and that much higher in 11. Only 10 of the lower ones were converged saddles that lead to the products, and those were at most 0.5 eV lower.", "As a test of the program alone, VASP made r²SCAN+rVV10 single points on the same structures for 1099 steps of smaller fragments without spin. Its barriers differed from our DFT code's by a mean 0.004 eV (0.6% of their mean size), and by at most 0.03."], "outcome": "The top is a saddle that was converged on DFT's forces, with a negative curvature along its mode. DFT relaxations from its two sides gave the structures before and after it. Those could stop at 0.05 eV/Å, so either may be a shelf and no true minimum.", "top_above_the_reactants_eV": {"rev-vdW-DF2": 0.27, "r²SCAN+rVV10": 0.22, "optB88-vdW": 0.33, "RPBE": 0.4, "range": "0.18 eV, 59% of their mean size (0.11 eV without RPBE)"}, "top_above_the_free_molecule_eV": {"rev-vdW-DF2": 0.04, "r²SCAN+rVV10": -0.04, "optB88-vdW": 0.07, "RPBE": 0.35, "range": "0.39 eV, 312% of their mean size (0.11 eV without RPBE)", "signs": "differ"}, "reaction_energy_eV": {"rev-vdW-DF2": -2.21, "r²SCAN+rVV10": -2.59, "optB88-vdW": -2.24, "RPBE": -2.17, "range": "0.42 eV, 18% of their mean size (0.38 eV without RPBE)", "signs": "agree"}, "rates": {"about": "By transition-state theory, at kT/h over the highest in free energy of the top and the two sides, with no tunnelling, diffusion or count of equivalent paths. Where two fragments meet, a constant is per site, and is to be multiplied by both coverages. The adsorbate's atoms vibrate harmonically on a rigid slab, with imaginary modes and those under 50 cm⁻¹ raised to that, which understates the entropy of what is loosely bound.", "°C": [200, 300, 400], "forward": {"rev-vdW-DF2_zero_point_change_to_the_top_eV": -0.07, "rev-vdW-DF2_prefactor_over_the_top_at_300_°C_per_s": "2.2e+11", "log10_rate_constant_per_s": {"rev-vdW-DF2": [9.2, 9.6, 9.8], "r²SCAN+rVV10": [9.8, 10.0, 10.2], "optB88-vdW": [8.6, 9.0, 9.3], "RPBE": [7.9, 8.5, 8.9], "range": [1.9, 1.5, 1.3], "range_without_RPBE": [1.2, 1.0, 0.9]}}, "backward": {"rev-vdW-DF2_zero_point_change_to_the_top_eV": -0.05, "rev-vdW-DF2_prefactor_over_the_top_at_300_°C_per_s": "9.5e+12", "log10_rate_constant_per_s": {"rev-vdW-DF2": [-13.0, -8.4, -5.2], "r²SCAN+rVV10": [-16.5, -11.3, -7.7], "optB88-vdW": [-13.9, -9.2, -5.9], "RPBE": [-13.8, -9.1, -5.8], "range": [3.5, 2.9, 2.5], "range_without_RPBE": [3.5, 2.9, 2.5]}}, "from_the_gas": {"about": "Of an ideal gas that is trapped at every collision, and then either leaves or takes this step, on 15 sites a nm².", "collisions_per_site_and_s_at_10_Pa": [18000.0, 16000.0, 15000.0], "log10_chance_per_collision": {"rev-vdW-DF2": [-2.4, -2.4, -2.4], "r²SCAN+rVV10": [-1.6, -1.7, -1.8], "optB88-vdW": [-2.8, -2.7, -2.6], "RPBE": [-5.7, -5.1, -4.7], "range": [4.1, 3.4, 2.9], "range_without_RPBE": [1.2, 1.0, 0.8]}}}, "in_rev-vdW-DF2": {"apart": {"HF*": "no bond to the slab", "F*": "F to 1 Si", "H*": "H to 1 Si"}, "along_the_path": {"before": {"eV_against_the_top_on_the_structures_mesh": -0.27, "parting_F1–H2_Å": 0.95, "bonded": "no bond to the slab"}, "top": {"eV_against_the_top_on_the_structures_mesh": 0.0, "parting_F1–H2_Å": 1.07, "bonded": "F to 1 Si"}, "after": {"eV_against_the_top_on_the_structures_mesh": -1.61, "parting_F1–H2_Å": 2.7, "bonded": "F to 1 Si; H to 1 Pt"}}, "at_the_top": {"bonds_to_the_slab_Å": {"F1–Si(s)": [2.0]}, "own_bonds_Å": {"F1–H2": 1.07}, "bader_charge_e": -0.2, "bader_charges_e": {"F1": -0.75, "H2": 0.55}, "work_function_eV": {"clean": 5.07, "with_it": 5.02}, "largest_move_of_a_slab_atom_Å": 0.21, "wavenumbers_cm-1": "332i 96 175 649 690 1712", "structure_Å": "F1 0.00 0.00 1.51; H2 0.73 0.49 0.89; Si(s) -1.02 -0.07 -0.21"}}, "notes": ["No barrier was sought between the gas and its adsorbed state."], "run_times": ["a search for a fragment's poses with the learned potential PET-MAD (98 atoms): 250 s on 16 vCPUs (AMD EPYC).", "a search for a step's saddles with the learned potential PET-MAD (98 atoms): 1,429 s on 16 vCPUs (AMD EPYC).", "rev-vdW-DF2 search for a saddle and its ends in our DFT code, with the learned potential PET-MAD choosing the steps (98 atoms): 827 s on 16 vCPUs (AMD EPYC).", "rev-vdW-DF2 relaxation of a slab in our DFT code (96 atoms): 43 s on 16 vCPUs (AMD EPYC).", "rev-vdW-DF2 single point on a slab in our DFT code, with a search for lower electronic states, 3 runs (96 to 98 atoms): 25 to 419 s each on 16 vCPUs (AMD EPYC, Intel Xeon).", "r²SCAN+rVV10 single point on a slab in our DFT code, with a search for lower electronic states, 2 runs (96 to 98 atoms): 137 to 338 s each on 16 vCPUs (AMD EPYC, Intel Xeon).", "optB88-vdW single point on a slab in our DFT code, with a search for lower electronic states, 2 runs (96 to 98 atoms): 42 to 104 s each on 16 vCPUs (AMD EPYC, Intel Xeon).", "RPBE single point on a slab in our DFT code, with a search for lower electronic states, 2 runs (96 to 98 atoms): 25 to 45 s each on 16 vCPUs (AMD EPYC).", "searches for saddles and their ends with a learned potential, and not DFT (98 atoms): 22 s on one shared H100.", "rev-vdW-DF2 force constants of an adsorbate by finite differences in our DFT code (98 atoms): 213 s on 16 vCPUs (AMD EPYC)."]}